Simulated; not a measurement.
{"formula": "BaNiUS3", "space_group": "Cmcm", "property": "magnetic ground state among collinear orders", "method": {"name": "r²SCAN", "program": "dft", "known_error": "On compounds of Ce, Yb and the actinides in our tests, it told rightly whether a magnet has a net moment or is an antiferromagnet in 29 of 41, and gave moments to 30 of 43 that have no magnetic order. Its competing phases and elements may have used any of our builds. Put on one zero, their energies agreed within 0.13 meV per atom in nine of ten, but about one magnetic run in fifty ended in another state."}, "notes": ["The moments are spins alone, and a site's is that within a sphere whose radius is about 0.4 of its atom's shortest bond.", "A label such as S1 counts that element's sites, in the structure's order.", "The values with spin–orbit coupling rest on a further run, with no atom moved and the spins started along c. All the others leave it out. A small change in an actinide's spin doesn't show that the coupling matters little.", "A partly filled 5f shell has several states in r²SCAN, and a calculation can end in one that is up to 0.1 eV per atom above the lowest, with another gap and another ranking of the magnetic orders.", "The moments on uranium are the spins alone, without the orbital moment, which opposes the spin and is usually as large or larger. The real moments on uranium, and their order, may be quite different, or they may vanish.", "r²SCAN puts the filled 5f levels of uranium too high and the empty ones too low, so the real gap may be much wider than r²SCAN's.", "The ground state's two gaps alone don't show whether spin–orbit coupling has inverted the bands."], "caution": "Some of these results are doubtful; see the notes after them.", "values": {"magnetic_order": "ferrimagnetic", "kind_of_order_is_decided_in_this_method": false, "net_moment_μB_per_formula_unit": 2.0, "magnetisation_T": 0.17, "site_moments_μB": {"Ni": -0.31, "U": 2.04, "S1": -0.04, "S2": -0.04}, "with_spin_orbit": {"sizes_of_spin_moments_μB": {"Ni": 0.28, "U": 1.9}, "net_spin_moment_μB_per_formula_unit": 1.9}, "without_it_on_the_same_k_points": {"sizes_of_spin_moments_μB": {"Ni": 0.31, "U": 2.04}, "net_spin_moment_μB_per_formula_unit": 2.0}, "list_of_orders": [{"order": "parallel spins on U with Ni opposed", "energy_meV_per_magnetic_atom": 0}, {"order": "spins opposed in none of the U–U pairs at 3.96 Å, none at 5.11 Å and all at 7.04 Å", "energy_meV_per_magnetic_atom": 0.6}, {"order": "spins opposed in none of the U–U pairs at 3.96 Å, half at 5.11 Å and none at 7.04 Å", "energy_meV_per_magnetic_atom": 9.8}, {"order": "spins opposed in none of the U–U pairs at 3.96 Å, half at 5.11 Å and all at 7.04 Å", "energy_meV_per_magnetic_atom": 9.8}, {"order": "spins opposed in none of the U–U pairs at 3.96 Å, all at 5.11 Å and all at 7.04 Å", "energy_meV_per_magnetic_atom": 18.6}]}, "structure": {"cell": {"a": 3.964, "b": 13.505, "c": 10.217}, "sites": [["Ba", "4c", 0, 0.2599, 0.25], ["Ni", "4c", 0, 0.53, 0.25], ["U", "4a", 0, 0, 0], ["S", "4c", 0, 0.9391, 0.25], ["S", "8f", 0, 0.3684, 0.571]], "relaxed_in": "r²SCAN", "starting_structure": "a calculated one from the Alexandria database"}, "ground_state": {"method": "r²SCAN", "program": "dft", "energy_above_hull_meV_per_atom": 0}, "notes_on_the_results": {"notes": ["By their coarse meshes of k-points, the list's energies can be several meV off.", "The magnetic order is undecided, since the lowest states are too close to rank with confidence. One of them has opposed spins and no net moment, and the values are for another. The pairs that S bridges at over 140° are U–S–U at 5.11 Å (144°), all parallel.", "This is the lowest state found from 11 collinear starts. The list's distances and energies, per U, are from rougher runs with fewer k-points, on the structure relaxed from parallel spins. With the full k-points, and relaxed only where that promised a gain, the best other state whose large spins aren't parallel lies 0.5 meV per U higher. The gap depends on the order: in r²SCAN and on the same k-points, another state, with opposed spins and no net moment, has a gap that is 0.19 eV wider. The list leaves out further states, from +19.1 up."]}}